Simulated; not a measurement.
{"series": "Ru(CH3C(CH2)CH3)Cl(CO)3* → RuCl(CO)3* + CH3C(CH2)CH3*, on the clean faces of conductors", "what_changes": "the face", "about": "These values are gathered from the members' own records, and the series may have further members that aren't given here. A pair of members is compared in the methods that have both. The methods disagree on it if two put it in opposite orders, each by more than any stated margin, and it's otherwise too close to tell if one is within that margin. Signs are counted likewise. A percentage is null where the mean size is within the margin. Agreement between methods doesn't show that they're right.", "quantities": [{"quantity": "the reaction's energy, in eV", "methods_and_checks": ["Plane-wave PAW DFT. rev-vdW-DF2 made the structures and vibrations, from starts that learned potentials proposed, and r²SCAN+rVV10, optB88-vdW and RPBE are single points on those structures. optB88-vdW is close kin to rev-vdW-DF2, so their agreement shows little, and RPBE has no dispersion, so it binds large fragments too weakly. A star marks what is adsorbed. Each fragment is alone in its cell on a clean face, where a film that grows is crowded and rough. Energies are electronic, with no zero-point energy unless they say so. Against 9 binding energies of H, O and small molecules on Ru, Rh and Ir, derived from measurements, the mean absolute error was 0.33 eV (29% of the mean size) in rev-vdW-DF2, 0.49 (43%) in r²SCAN+rVV10, 0.33 (29%) in optB88-vdW and 0.29 (25%) in RPBE. In rev-vdW-DF2, all of them were too strong. RPBE's error is mostly that of NH₃ and two alkanes, which it binds too weakly or not at all. In rev-vdW-DF2, 7 differences between them of over 0.2 eV (0.61 on average) were 25% off, and 100% had the right sign. So rev-vdW-DF2 missed our pass mark (0.2 eV and 25%, with differences under 50% off and 85% right in sign). Trends between faces are barely tested. No measured case had a halogen, a precursor or a large ligand, or was on Mo or a compound. In all 26 whole reactions that were checked against tabulated enthalpies (of metal halides, carbonyls and RuO₄), all four methods put the way from the gaseous precursor to the film too far uphill, by a mean 1.6 to 1.9 eV a molecule (47% to 57% of the mean size). Their spread doesn't show this error, and how it's shared among the steps is unknown."], "members": [{"member": "RuAl(100)", "rev-vdW-DF2": -0.69, "r²SCAN+rVV10": -0.56, "optB88-vdW": -0.58, "RPBE": -0.56}, {"member": "RuAl(110)", "note": "Ru(CH3C(CH2)CH3)Cl(CO)3* has a ligand that touches its Ru only by another atom than the usual C, which is 2.60 Å away.", "rev-vdW-DF2": -0.26, "r²SCAN+rVV10": -0.29, "optB88-vdW": -0.12, "RPBE": -0.06}], "agreement": {"margin": 0.05, "all methods but RPBE": {"on_each_member's_sign": {"agree": 2, "disagree": 0}, "on_each_pair's_order": {"agree": 1, "disagree": 0}}, "all methods": {"on_each_member's_sign": {"agree": 2, "disagree": 0}, "on_each_pair's_order": {"agree": 1, "disagree": 0}}, "r²SCAN+rVV10 against rev-vdW-DF2": {"on_each_member's_sign": {"agree": 2, "disagree": 0}, "on_each_pair's_order": {"agree": 1, "disagree": 0}, "mean_difference": 0.05, "mean_absolute_difference_as_percent_of_the_mean_size": 16.8, "mean_absolute_difference_in_changes_between_members_as_percent_of_their_mean_size": 37.2}, "optB88-vdW against rev-vdW-DF2": {"on_each_member's_sign": {"agree": 2, "disagree": 0}, "on_each_pair's_order": {"agree": 1, "disagree": 0}, "mean_difference": 0.125, "mean_absolute_difference_as_percent_of_the_mean_size": 26.3, "mean_absolute_difference_in_changes_between_members_as_percent_of_their_mean_size": 7.0}, "RPBE against rev-vdW-DF2": {"on_each_member's_sign": {"agree": 2, "disagree": 0}, "on_each_pair's_order": {"agree": 1, "disagree": 0}, "mean_difference": 0.165, "mean_absolute_difference_as_percent_of_the_mean_size": 34.7, "mean_absolute_difference_in_changes_between_members_as_percent_of_their_mean_size": 16.3}}}, {"quantity": "the barrier, as the rise from the reactants to the highest of them, the top and the products, in eV", "methods_and_checks": ["Plane-wave PAW DFT. rev-vdW-DF2 made the structures and vibrations, from starts that learned potentials proposed, and r²SCAN+rVV10, optB88-vdW and RPBE are single points on those structures. optB88-vdW is close kin to rev-vdW-DF2, so their agreement shows little, and RPBE has no dispersion, so it binds large fragments too weakly. A star marks what is adsorbed. Each fragment is alone in its cell on a clean face, where a film that grows is crowded and rough. Energies are electronic, with no zero-point energy unless they say so. Against 15 barriers of small molecules on Ru, Rh, Ir and NiAl, derived from measurements (three are those of functionals that match molecular beams, one of them RPBE), the mean absolute error was 0.41 eV (46% of the mean size) in rev-vdW-DF2, 0.50 (55%) in r²SCAN+rVV10, 0.35 (39%) in optB88-vdW and 0.16 (18%) in RPBE. On average rev-vdW-DF2 put the 7 from the gas 0.56 eV (77%) too low, the 5 splittings on the surface 0.29 eV (31%) too low and the 3 recombinations 0.28 eV (22%) too high. In rev-vdW-DF2, 29 differences between them of over 0.2 eV (0.87 on average) were 58% off, and 86% had the right sign. So rev-vdW-DF2 missed our pass mark (0.2 eV and 25%, with differences under 50% off and 85% right in sign). RPBE met it. Trends between faces are barely tested. No measured case had a halogen, a precursor or a large ligand, or was on Mo or a silicide. In all 26 whole reactions that were checked against tabulated enthalpies (of metal halides, carbonyls and RuO₄), all four methods put the way from the gaseous precursor to the film too far uphill, by a mean 1.6 to 1.9 eV a molecule (47% to 57% of the mean size). Their spread doesn't show this error, and how it's shared among the steps is unknown."], "members": [{"member": "RuAl(100)", "note": "On the lowest proposed path DFT couldn't converge this step's saddle, so the barrier is only an estimate, which may be too high or too low.", "rev-vdW-DF2": 0.3, "r²SCAN+rVV10": 0.35, "optB88-vdW": 0.27, "RPBE": 0.12}, {"member": "RuAl(110)", "note": "Ru(CH3C(CH2)CH3)Cl(CO)3* has a ligand that touches its Ru only by another atom than the usual C, which is 2.60 Å away. ", "rev-vdW-DF2": 1.34, "r²SCAN+rVV10": 1.54, "optB88-vdW": 1.21, "RPBE": 0.87}], "agreement": {"margin": 0.05, "all methods but RPBE": {"on_each_member's_sign": {"agree": 2, "disagree": 0}, "on_each_pair's_order": {"agree": 1, "disagree": 0}}, "all methods": {"on_each_member's_sign": {"agree": 2, "disagree": 0}, "on_each_pair's_order": {"agree": 1, "disagree": 0}}, "r²SCAN+rVV10 against rev-vdW-DF2": {"on_each_member's_sign": {"agree": 2, "disagree": 0}, "on_each_pair's_order": {"agree": 1, "disagree": 0}, "mean_difference": 0.125, "mean_absolute_difference_as_percent_of_the_mean_size": 15.2, "mean_absolute_difference_in_changes_between_members_as_percent_of_their_mean_size": 14.4}, "optB88-vdW against rev-vdW-DF2": {"on_each_member's_sign": {"agree": 2, "disagree": 0}, "on_each_pair's_order": {"agree": 1, "disagree": 0}, "mean_difference": -0.08, "mean_absolute_difference_as_percent_of_the_mean_size": 9.8, "mean_absolute_difference_in_changes_between_members_as_percent_of_their_mean_size": 9.6}, "RPBE against rev-vdW-DF2": {"on_each_member's_sign": {"agree": 2, "disagree": 0}, "on_each_pair's_order": {"agree": 1, "disagree": 0}, "mean_difference": -0.325, "mean_absolute_difference_as_percent_of_the_mean_size": 39.6, "mean_absolute_difference_in_changes_between_members_as_percent_of_their_mean_size": 27.9}}}]}